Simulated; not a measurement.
{"step": "AlCpI2* → AlCpI* + I*", "abbreviations": {"Cp": "cyclopentadienyl, C5H5"}, "face": "D0₂₃-ZrAl₃(110)", "about": "Part of a network of reactions for the thermal atomic layer deposition of ZrAl3 on itself. The slab was cut from the crystal at rev-vdW-DF2's lattice (a = 4.007, c = 17.296 Å), and is 8.6 Å thick, with its lowest 57% of atoms held and Al outermost. In rev-vdW-DF2 it had the lowest surface energy of 26 endings of 5 low-index faces that aren't polar, each in its smallest cell, at chemical potentials midway between those of the film's equilibria with its two neighbouring solids. In rev-vdW-DF2's tests of this slab with Cl, CO and an adatom, a finer k-mesh than the energies' moved an energy of adsorption by up to 0.03 eV (1.9%), a wider cell (where the site was the same) by 0.01 eV (0.7%), and more held layers by 0.05 eV (3.6%), where the percentages are of those energies' mean size. The film is taken to be this form of the crystal, though it may grow in another, or be amorphous.", "method": "Plane-wave PAW DFT in our DFT code. rev-vdW-DF2 made the structures and vibrations, from starts that learned potentials proposed, and r²SCAN+rVV10, optB88-vdW and RPBE are single points on those structures. optB88-vdW is close kin to rev-vdW-DF2, so their agreement shows little, and RPBE has no dispersion, so it binds large fragments too weakly. A star marks what is adsorbed. Each fragment is alone in its cell on a clean face, where a film that grows is crowded and rough. Energies are electronic, with no zero-point energy unless they say so. The slab is Al66Zr18, with its lowest 48 atoms held, in a cell of 1.47 nm² by 25 Å, with a dipole correction. Its k-mesh is 2×2 shifted for structures and 3×3 shifted for energies, which are extrapolated from a Gaussian smearing of 0.2 eV. Each energy had a search for lower electronic states. rev-vdW-DF2's also tested for a magnet, and the other methods have spin only where it found one. Wavenumbers are with the slab held still, so by the reduced mass the stretch of a bond to one of its atoms is too low, by up to about half where that atom is much the lighter. Reactants and products are each at their lowest found, and apart, from runs that aren't among those timed here. Free molecules and solids were relaxed in rev-vdW-DF2 too, in cells and meshes of their own, and each method has one cutoff for them and the slab. Atoms count as bonded within 1.22 times the sum of their covalent radii plus 0.1 Å, and hollows of different stacking aren't told apart.", "search": "The learned potential PET-MAD began 18 scans and 40 guesses with the bonds half made, and refined the lowest, which it also tried at 24 other places. Another learned potential climbed from 32 copies of the lowest tops. DFT tried 4 of the lowest paths, and a lower one may exist. Moves between sites and conformers are taken to be faster than the step. One calculator jumped between all these structures, which is the likely cause of any warning on its trajectory's energy.", "known_errors": ["Against 15 barriers of small molecules on Ru, Rh, Ir and NiAl, derived from measurements (three are those of functionals that match molecular beams, one of them RPBE), the mean absolute error was 0.41 eV (46% of the mean size) in rev-vdW-DF2, 0.50 (55%) in r²SCAN+rVV10, 0.35 (39%) in optB88-vdW and 0.16 (18%) in RPBE. On average rev-vdW-DF2 put the 7 from the gas 0.56 eV (77%) too low, the 5 splittings on the surface 0.29 eV (31%) too low and the 3 recombinations 0.28 eV (22%) too high. In rev-vdW-DF2, 29 differences between them of over 0.2 eV (0.87 on average) were 58% off, and 86% had the right sign. So rev-vdW-DF2 missed our pass mark (0.2 eV and 25%, with differences under 50% off and 85% right in sign). RPBE met it. Trends between faces are barely tested. No measured case had a halogen, a precursor or a large ligand, or was on Mo or a silicide.", "In all 26 whole reactions that were checked against tabulated enthalpies (of metal halides, carbonyls and RuO₄), all four methods put the way from the gaseous precursor to the film too far uphill, by a mean 1.6 to 1.9 eV a molecule (47% to 57% of the mean size). Their spread doesn't show this error, and how it's shared among the steps is unknown.", "A random 162 steps were searched again on PET-MAD alone, about three times as hard and from another seed. In rev-vdW-DF2 its top was over 0.1 eV lower (about 14% of a typical barrier) in 24, and that much higher in 11. Only 10 of the lower ones were converged saddles that lead to the products, and those were at most 0.5 eV lower.", "As a test of the program alone, VASP made r²SCAN+rVV10 single points on the same structures for 1099 steps of smaller fragments without spin. Its barriers differed from our DFT code's by a mean 0.004 eV (0.6% of their mean size), and by at most 0.03."], "outcome": "The top is a saddle that was converged on DFT's forces, with a negative curvature along its mode. DFT relaxations from its two sides gave the structures before and after it. Those could stop at 0.05 eV/Å, so either may be a shelf and no true minimum.", "top_above_the_reactants_eV": {"rev-vdW-DF2": 0.07, "r²SCAN+rVV10": 0.09, "optB88-vdW": 0.07, "RPBE": 0.05, "range": "0.04 eV, of values near zero (0.02 eV without RPBE)"}, "top_above_the_free_molecule_eV": {"rev-vdW-DF2": -2.41, "r²SCAN+rVV10": -2.34, "optB88-vdW": -2.4, "RPBE": -1.04, "range": "1.37 eV, 67% of their mean size (0.07 eV without RPBE)", "signs": "agree"}, "reaction_energy_eV": {"rev-vdW-DF2": -0.29, "r²SCAN+rVV10": -0.32, "optB88-vdW": -0.26, "RPBE": -0.44, "range": "0.18 eV, 55% of their mean size (0.06 eV without RPBE)", "signs": "agree"}, "rates": {"about": "By transition-state theory, at kT/h over the highest in free energy of the top and the two sides, with no tunnelling, diffusion or count of equivalent paths. Where two fragments meet, a constant is per site, and is to be multiplied by both coverages. The adsorbate's atoms vibrate harmonically on a rigid slab, with imaginary modes and those under 50 cm⁻¹ raised to that, which understates the entropy of what is loosely bound.", "°C": [200, 300, 400], "forward": {"rev-vdW-DF2_zero_point_change_to_the_top_eV": 0.0, "rev-vdW-DF2_prefactor_over_the_top_at_300_°C_per_s": "2.3e+12", "log10_rate_constant_per_s": {"rev-vdW-DF2": [11.7, 11.8, 11.9], "r²SCAN+rVV10": [11.5, 11.6, 11.8], "optB88-vdW": [11.6, 11.8, 11.9], "RPBE": [11.9, 12.0, 12.0], "range": [0.4, 0.4, 0.2], "range_without_RPBE": [0.2, 0.2, 0.1]}}, "backward": {"rev-vdW-DF2_zero_point_change_to_the_top_eV": 0.0, "rev-vdW-DF2_prefactor_over_the_top_at_300_°C_per_s": "1.1e+12", "log10_rate_constant_per_s": {"rev-vdW-DF2": [8.3, 8.9, 9.4], "r²SCAN+rVV10": [7.8, 8.5, 9.1], "optB88-vdW": [8.5, 9.2, 9.6], "RPBE": [6.9, 7.8, 8.5], "range": [1.6, 1.4, 1.1], "range_without_RPBE": [0.7, 0.7, 0.5]}}, "from_the_gas": {"about": "Of an ideal gas that is trapped at every collision, and then either leaves or takes this step, on 15 sites a nm².", "collisions_per_site_and_s_at_10_Pa": [4300.0, 3900.0, 3600.0], "log10_chance_per_collision": {"rev-vdW-DF2": [0.0, 0.0, 0.0], "r²SCAN+rVV10": [0.0, 0.0, 0.0], "optB88-vdW": [0.0, 0.0, 0.0], "RPBE": [0.0, 0.0, 0.0], "range": [0.0, 0.0, 0.0], "range_without_RPBE": [0.0, 0.0, 0.0]}}}, "in_rev-vdW-DF2": {"apart": {"AlCpI2*": "Al to 4 Al and 1 Zr; I to 1 Al (×2)", "AlCpI*": "Al to 4 Al and 1 Zr; I to 1 Al", "I*": "I to 2 Al"}, "along_the_path": {"before": {"eV_against_the_top_on_the_structures_mesh": -0.06, "parting_Al1–I13_Å": 2.83, "bonded": "Al to 4 Al and 1 Zr; I to 1 Al (×2)"}, "top": {"eV_against_the_top_on_the_structures_mesh": 0.0, "parting_Al1–I13_Å": 3.37, "bonded": "Al to 4 Al and 1 Zr; I to 1 Al; I to 2 Al"}, "after": {"eV_against_the_top_on_the_structures_mesh": -0.01, "parting_Al1–I13_Å": 3.73, "bonded": "Al to 4 Al and 1 Zr; C to 1 Al; I to 1 Al; I to 2 Al"}}, "at_the_top": {"bonds_to_the_slab_Å": {"Al1–Zr(s)": [2.74], "Al1–Al(s)": [2.94, 2.95, 3.03, 3.06], "I12–Al(s)": [2.83], "I13–Al(s)": [2.81, 3.11]}, "own_bonds_Å": {"Al1–C2": 2.12, "C2–C4": 1.45, "C4–C6": 1.39, "C6–C8": 1.44, "C2–C10": 1.45, "C8–C10": 1.4, "Al1–I12": 2.77}, "bader_charge_e": -1.26, "bader_charges_e": {"Al1": 0.84, "C2": -0.47, "C4": -0.11, "C6": -0.12, "C8": -0.18, "C10": -0.13, "I12": -0.72, "I13": -0.67}, "work_function_eV": {"clean": 4.21, "with_it": 4.16}, "d_band_centre_of_the_bonded_atoms_when_clean_eV": 1.24, "largest_move_of_a_slab_atom_Å": 0.13, "wavenumbers_cm-1": "21i 24 35 48 59 79 89 91 112 118 131 178 200 240 366 579 599 738 753 768 816 821 859 880 972 991 1041 1052 1098 1231 1307 1362 1395 1445 3088 3107 3118 3128 3134", "structure_Å": "Al1 0.00 0.00 1.32; C2 -0.49 1.02 3.11; H3 0.20 0.52 3.79; C4 -1.91 0.73 3.03; H5 -2.37 -0.22 3.30; C6 -2.58 1.86 2.57; H7 -3.65 1.96 2.43; C8 -1.61 2.91 2.40; H9 -1.85 3.95 2.14; C10 -0.35 2.42 2.74; H11 0.58 2.98 2.79; I12 0.18 -2.45 2.60; I13 3.17 0.53 2.34; Zr(s) -0.18 0.21 -1.41; Al(s) -0.64 2.71 0.03; Al(s) -2.67 0.63 0.03; Al(s) 2.47 -0.35 -0.23; Al(s) 0.42 -2.49 -0.21; Al(s) 4.44 1.68 -0.27"}}, "notes": ["No barrier was sought between the gas and its adsorbed state."], "run_times": ["a search for a fragment's poses with the learned potential PET-MAD (97 atoms): 716 s on 16 vCPUs (AMD EPYC).", "a search for a step's saddles with the learned potential PET-MAD (97 atoms): 1,040 s on 16 vCPUs (Intel Xeon).", "rev-vdW-DF2 search for a saddle and its ends in our DFT code, with the learned potential PET-MAD choosing the steps, 2 runs (97 atoms): 150 to 1,377 s each on 16 vCPUs (AMD EPYC).", "rev-vdW-DF2 relaxation of a slab in our DFT code (84 atoms): 34 s on 16 vCPUs (Intel Xeon).", "rev-vdW-DF2 single point on a slab in our DFT code, with a search for lower electronic states, 3 runs (84 to 97 atoms): 63 to 483 s each on 16 vCPUs (AMD EPYC, Intel Xeon).", "r²SCAN+rVV10 single point on a slab in our DFT code, with a search for lower electronic states, 2 runs (84 to 97 atoms): 99 to 130 s each on 16 vCPUs (AMD EPYC).", "optB88-vdW single point on a slab in our DFT code, with a search for lower electronic states, 2 runs (84 to 97 atoms): 56 s each on 16 vCPUs (AMD EPYC).", "RPBE single point on a slab in our DFT code, with a search for lower electronic states, 2 runs (84 to 97 atoms): 29 to 31 s each on 16 vCPUs (AMD EPYC).", "searches for saddles and their ends with a learned potential, and not DFT (97 atoms): 28 s on one shared H100.", "rev-vdW-DF2 force constants of an adsorbate by finite differences in our DFT code, 3 runs (97 atoms): 308 to 457 s each on 16 vCPUs (AMD EPYC)."]}